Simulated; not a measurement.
{"formula": "LiUO2(AsO4)", "space_group": "P-1", "property": "infrared spectrum", "method": {"name": "r²SCAN, from the harmonic vibrations at Γ and the Born charges", "program": "dft", "known_error": "In our tests of r²SCAN on 200 measured infrared and Raman lines of 41 crystals, half of the frequencies were within 1.6% and nine in ten within 7%, soft ones worst, but no intensity was compared with a measurement."}, "notes": ["By symmetry, the optical modes are 24Ag, seen in Raman spectra alone; and 27Au, seen in infrared spectra alone.", "Only a few kinds of bond are examined in naming a mode's motion, so it may also stretch others.", "The lines are at their harmonic, transverse frequencies. Stability away from Γ wasn't calculated. Intensities are areas, averaged over directions and for a mole of the formula as it's written. A relative one has the largest as 100, and is null where symmetry forbids the line. Only the main shares of the kinetic energy are given.", "In our test on UO₂F₂, two programs' U–O stretches differed by 5 to 7%.", "The values leave out spin–orbit coupling.", "The remaining notes are on the crystal's structure and ground state.", "Where empty 5f levels set the gap, that in r²SCAN can be far narrower than a hybrid functional's, and we haven't tested it against measurement.", "With spin–orbit coupling a gap in r²SCAN is usually too narrow, so it needn't be nearer the real one than the gap without."], "values": {"infrared_active_lines": 27, "strongest_line_cm-1": 782, "its_intensity_km_per_mol": 1241, "total_intensity_km_per_mol": 6551, "highest_polar_longitudinal_frequency_cm-1": 971, "lines": [{"frequency_cm-1": 59, "symmetry": "Au", "relative_intensity": 0, "raman_active": false, "kinetic_energy": "U 57%, O 38%"}, {"frequency_cm-1": 74, "symmetry": "Au", "relative_intensity": 0, "raman_active": false, "kinetic_energy": "U 83%"}, {"frequency_cm-1": 80, "symmetry": "Ag", "relative_intensity": null, "raman_active": true, "kinetic_energy": "O 58%, As 39%"}, {"frequency_cm-1": 83, "symmetry": "Ag", "relative_intensity": null, "raman_active": true, "kinetic_energy": "O 97%"}, {"frequency_cm-1": 102, "symmetry": "Au", "relative_intensity": 1, "raman_active": false, "kinetic_energy": "U 70%, O 27%"}, {"frequency_cm-1": 131, "symmetry": "Ag", "relative_intensity": null, "raman_active": true, "kinetic_energy": "O 58%, As 36%"}, {"frequency_cm-1": 133, "symmetry": "Au", "relative_intensity": 2, "raman_active": false, "kinetic_energy": "O 64%, U 28%"}, {"frequency_cm-1": 151, "symmetry": "Au", "relative_intensity": 1, "raman_active": false, "kinetic_energy": "O 47%, U 26%, As 26%"}, {"frequency_cm-1": 157, "symmetry": "Au", "relative_intensity": 1, "raman_active": false, "kinetic_energy": "O 69%, U 19%"}, {"frequency_cm-1": 174, "symmetry": "Ag", "relative_intensity": null, "raman_active": true, "kinetic_energy": "O 92%"}, {"frequency_cm-1": 183, "symmetry": "Ag", "relative_intensity": null, "raman_active": true, "kinetic_energy": "O 64%, As 33%"}, {"frequency_cm-1": 195, "symmetry": "Ag", "relative_intensity": null, "raman_active": true, "kinetic_energy": "O 76%"}, {"frequency_cm-1": 197, "symmetry": "Ag", "relative_intensity": null, "raman_active": true, "kinetic_energy": "O 81%, As 16%"}, {"frequency_cm-1": 200, "symmetry": "Au", "relative_intensity": 10, "raman_active": false, "kinetic_energy": "O 53%, As 25%, U 17%"}, {"frequency_cm-1": 210, "symmetry": "Au", "relative_intensity": 6, "raman_active": false, "kinetic_energy": "O 65%, As 20%"}, {"frequency_cm-1": 211, "symmetry": "Ag", "relative_intensity": null, "raman_active": true, "kinetic_energy": "O 88%"}, {"frequency_cm-1": 233, "symmetry": "Au", "relative_intensity": 6, "raman_active": false, "kinetic_energy": "O 79%"}, {"frequency_cm-1": 237, "symmetry": "Ag", "relative_intensity": null, "raman_active": true, "kinetic_energy": "O 88%"}, {"frequency_cm-1": 238, "symmetry": "Au", "relative_intensity": 13, "raman_active": false, "kinetic_energy": "O 71%, U 22%"}, {"frequency_cm-1": 241, "symmetry": "Au", "relative_intensity": 5, "raman_active": false, "kinetic_energy": "O 77%, U 15%"}, {"frequency_cm-1": 254, "symmetry": "Au", "relative_intensity": 7, "raman_active": false, "kinetic_energy": "O 66%, Li 19%"}, {"frequency_cm-1": 261, "symmetry": "Ag", "relative_intensity": null, "raman_active": true, "kinetic_energy": "O 57%, Li 31%"}, {"frequency_cm-1": 263, "symmetry": "Au", "relative_intensity": 5, "raman_active": false, "kinetic_energy": "O 76%, Li 16%"}, {"frequency_cm-1": 281, "symmetry": "Au", "relative_intensity": 20, "raman_active": false, "kinetic_energy": "Li 63%, O 32%"}, {"frequency_cm-1": 292, "symmetry": "Ag", "relative_intensity": null, "raman_active": true, "kinetic_energy": "Li 63%, O 33%"}, {"frequency_cm-1": 296, "symmetry": "Au", "relative_intensity": 21, "raman_active": false, "kinetic_energy": "Li 54%, O 37%"}, {"frequency_cm-1": 299, "symmetry": "Ag", "relative_intensity": null, "raman_active": true, "kinetic_energy": "Li 55%, O 37%"}, {"frequency_cm-1": 326, "symmetry": "Ag", "relative_intensity": null, "raman_active": true, "kinetic_energy": "O 68%, Li 20%"}, {"frequency_cm-1": 327, "symmetry": "Au", "relative_intensity": 0, "raman_active": false, "kinetic_energy": "O 64%, Li 19%, As 15%"}, {"frequency_cm-1": 344, "symmetry": "Au", "relative_intensity": 24, "raman_active": false, "kinetic_energy": "Li 73%, O 24%"}, {"frequency_cm-1": 347, "symmetry": "Ag", "relative_intensity": null, "raman_active": true, "kinetic_energy": "Li 66%, O 29%"}, {"frequency_cm-1": 377, "symmetry": "Au", "relative_intensity": 15, "raman_active": false, "kinetic_energy": "O 67%, As 23%"}, {"frequency_cm-1": 392, "symmetry": "Au", "relative_intensity": 10, "raman_active": false, "kinetic_energy": "O 88%"}, {"frequency_cm-1": 395, "symmetry": "Ag", "relative_intensity": null, "raman_active": true, "kinetic_energy": "O 81%, As 17%"}, {"frequency_cm-1": 400, "symmetry": "Ag", "relative_intensity": null, "raman_active": true, "kinetic_energy": "O 90%"}, {"frequency_cm-1": 423, "symmetry": "Au", "relative_intensity": 31, "raman_active": false, "kinetic_energy": "O 78%, As 17%"}, {"frequency_cm-1": 442, "symmetry": "Ag", "relative_intensity": null, "raman_active": true, "kinetic_energy": "O 76%, As 19%"}, {"frequency_cm-1": 453, "symmetry": "Au", "relative_intensity": 17, "raman_active": false, "kinetic_energy": "O 74%, As 18%"}, {"frequency_cm-1": 479, "symmetry": "Ag", "relative_intensity": null, "raman_active": true, "kinetic_energy": "O 83%"}, {"frequency_cm-1": 764, "symmetry": "Ag", "relative_intensity": null, "raman_active": true, "kinetic_energy": "O 82%, As 18%", "motion": "stretches As–O"}, {"frequency_cm-1": 772, "symmetry": "Au", "relative_intensity": 66, "raman_active": false, "kinetic_energy": "O 82%, As 17%", "motion": "stretches As–O"}, {"frequency_cm-1": 777, "symmetry": "Ag", "relative_intensity": null, "raman_active": true, "kinetic_energy": "O 89%", "motion": "stretches As–O"}, {"frequency_cm-1": 782, "symmetry": "Au", "relative_intensity": 100, "raman_active": false, "kinetic_energy": "O 84%, As 15%", "motion": "stretches As–O"}, {"frequency_cm-1": 791, "symmetry": "Au", "relative_intensity": 60, "raman_active": false, "kinetic_energy": "O 82%, As 18%", "motion": "stretches As–O"}, {"frequency_cm-1": 797, "symmetry": "Ag", "relative_intensity": null, "raman_active": true, "kinetic_energy": "O 92%", "motion": "stretches As–O"}, {"frequency_cm-1": 821, "symmetry": "Ag", "relative_intensity": null, "raman_active": true, "kinetic_energy": "O 96%"}, {"frequency_cm-1": 865, "symmetry": "Au", "relative_intensity": 42, "raman_active": false, "kinetic_energy": "O 92%"}, {"frequency_cm-1": 879, "symmetry": "Ag", "relative_intensity": null, "raman_active": true, "kinetic_energy": "O 97%", "motion": "stretches As–O"}, {"frequency_cm-1": 890, "symmetry": "Au", "relative_intensity": 18, "raman_active": false, "kinetic_energy": "O 89%"}, {"frequency_cm-1": 906, "symmetry": "Au", "relative_intensity": 45, "raman_active": false, "kinetic_energy": "O 90%"}, {"frequency_cm-1": 942, "symmetry": "Ag", "relative_intensity": null, "raman_active": true, "kinetic_energy": "O 89%", "motion": "stretches As–O"}]}, "structure": {"cell": {"a": 5.044, "b": 5.338, "c": 10.11, "alpha": 89.42, "beta": 97.24, "gamma": 104.84}, "sites": [["Li", "2i", 0.0464, 0.4383, 0.7708], ["U", "1a", 0, 0, 0], ["U", "1h", 0.5, 0.5, 0.5], ["As", "2i", 0.4141, 0.0161, 0.7418], ["O", "2i", 0.1803, 0.4964, 0.3972], ["O", "2i", 0.189, 0.8284, 0.8364], ["O", "2i", 0.2302, 0.308, 0.9747], ["O", "2i", 0.2755, 0.8594, 0.1661], ["O", "2i", 0.286, 0.257, 0.6729], ["O", "2i", 0.4587, 0.8285, 0.6195]], "relaxed_in": "r²SCAN", "starting_structure": "a calculated one from the Materials Project"}, "ground_state": {"method": "r²SCAN", "program": "dft", "energy_above_hull_meV_per_atom": 0, "magnetic_order": "none"}, "notes_on_the_results": {"notes": ["The Born charges, as means over directions and each element's atoms, are 1.21 for Li, 5.26 for U, 4.10 for As and −1.76 for O. A line's dipole needn't follow from the mean Born charges, since their principal values run from 4.25 to 6.15 for U and from −4.39 to −0.68 for O."]}, "run_times": {"this_property": ["r²SCAN DFPT Γ-point phonons, permittivity and Born charges with their ground state (18 atoms, 60 k-points, 144-point k-mesh for the field's response in a reduced basis): 27 min on 16 vCPUs (Intel Xeon)."]}}